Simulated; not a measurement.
{"formula": "SrMg3SnN4", "space_group": "I4_1/a", "property": "refractive index and optical absorption", "method": {"name": "r²SCAN by independent particles, moved to HSE06's gap, without excitons, local fields, phonons or spin–orbit coupling", "program": "dft", "known_error": "In our tests on 54 crystals with direct gaps over 1.2 eV, it missed the refractive index measured below the gap by 3% on average, while Abbe numbers were about a quarter too high, and absorption near the edge was often only half the measured."}, "notes": ["The onsets share the error of HSE06's gap. In our tests on 150 semiconductors to which it gave 1 to 4 eV, HSE06 missed the measured gap by 0.3 eV on average, and was up to about 1 eV too narrow in ionic ones.", "The remaining notes are on the crystal's structure and ground state.", "The gap in r²SCAN is typically 20 to 30% too narrow, by our tests."], "structure": {"origin_choice": 2, "cell": {"a": 12.107, "c": 13.835}, "sites": [["Sr", "16f", 0.245, 0.0002, 0.3125], ["Mg", "16f", 0.0209, 0.4069, 0.8137], ["Mg", "16f", 0.0238, 0.4076, 0.5609], ["Mg", "16f", 0.0241, 0.4117, 0.0642], ["Sn", "16f", 0.024, 0.4119, 0.3113], ["N", "16f", 0.0723, 0.0829, 0.4352], ["N", "16f", 0.0749, 0.0795, 0.1883], ["N", "16f", 0.0761, 0.0789, 0.6867], ["N", "16f", 0.0746, 0.0813, 0.9399]], "relaxed_in": "r²SCAN", "starting_structure": "a guess, made by putting other elements into another crystal's structure, and relaxing or resizing it with learned potentials"}, "values": {"refractive_index_at_long_wavelengths": 2.27, "electronic_permittivity": 5.14, "refractive_index_at_589_nm": 2.41, "refractive_index_at_589_nm_by_polarisation": {"across c": 2.43, "along c": 2.38}, "birefringence_at_long_wavelengths": 0.037, "birefringence_at_589_nm": 0.05, "abbe_number": null, "onset_of_direct_absorption_at_1_per_μm_eV": 2.6, "onset_above_band_gap_eV": 0.03, "onset_of_direct_absorption_at_10_per_μm_eV": 3.47, "direct_absorption_at_589_nm_per_μm": 0, "efficiency_of_an_ideal_solar_cell_0.5_μm_thick_by_direct_absorption_percent": 10.4}, "ground_state": {"method": "r²SCAN", "program": "dft", "energy_above_hull_meV_per_atom": 0, "magnetic_order": "none"}, "notes_on_the_results": {"notes": ["Every transition is moved up by 0.61 eV, which makes the least direct gap 2.58 eV, as in HSE06. That is also its band gap.", "The transition across r²SCAN's least direct gap, at Γ, is allowed: its Kane energy 2|p|²/m is 4.84 eV, as a mean over polarisations (7.3 across c and 0.00 along c). That is summed over the 2 transitions within about 0.03 eV of the lowest. Another strong transition lies only 0.03 eV higher, and isn't counted.", "The polarisations' onsets lie close together: their spread, from where one reaches 1 per μm to where all do, is 0.03 eV.", "Up to 10 eV, the mean ε₂, smoothed by 0.1 eV, has peaks of 6.1 at 5.2 eV, 5.3 at 7.0 eV and 5.0 at 9.0 eV.", "The mean index rises by 0.1910 from 656 to 486 nm, for an Abbe number of 7.4, which doesn't count, since the crystal absorbs at or near those wavelengths.", "Sunlight (AM1.5G) offers 5.3 mA/cm² above the band gap of 2.58 eV, of which a film 500 nm thick on a mirror, with no reflection at its front, absorbs 5.0. With only the radiative loss of a perfect absorber with that gap, a film's efficiency would be 10.4%."]}, "run_times": {"this_property": ["HSE06 single point with band energies (72 atoms, 2×2×2 k-mesh, bands at 2 k-points): 69 s on 32 vCPUs (Intel Xeon).", "r²SCAN single point with independent-particle optics (72 atoms, 16 k-points, 551 bands, k·p interpolation between the k-points): 74 s on 16 vCPUs (AMD EPYC).", "r²SCAN single point with independent-particle optics (72 atoms, 16 k-points, 1 k-point for the optics, 141 empty bands): 43 s on 16 vCPUs (Intel Xeon).", "Together these used 68 vCPU-minutes."]}}